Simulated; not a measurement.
{"formula": "CsScVF6", "space_group": "Imma", "property": "band gap", "method": {"name": "HSE06, without phonons or spin–orbit coupling", "program": "dft", "known_error": "In our tests on 44 magnetic insulators of 3d metals, HSE06 missed the measured gap, mostly an edge of absorption, by 0.7 eV on average, and was usually too wide."}, "notes": ["The least direct gap is taken within one spin.", "Excitations within a partly filled d shell can absorb light far below this gap.", "Coordinates of k are in the reciprocal axes of the conventional cell.", "The remaining notes are on the crystal's structure and ground state.", "r²SCAN+U can choose the wrong magnetic order, or give one to a crystal that really has none."], "caution": "The crystal's structure or ground state is in some doubt; see the notes after the results.", "values": {"band_gap_eV": 2.77, "gap_type": "indirect", "valence_top_at": "zone-boundary point k = (0, 0, 1)", "conduction_bottom_at": "Γ", "least_direct_gap_eV": 2.83, "least_direct_gap_at": "Γ", "sizes_of_the_largest_moments_within_atomic_spheres_μB": {"V": 2.26}}, "structure": {"cell": {"a": 7.518, "b": 7.682, "c": 10.724}, "sites": [["Cs", "4e", 0, 0.25, 0.6092], ["Sc", "4a", 0, 0, 0], ["V", "4c", 0.25, 0.25, 0.25], ["F", "4e", 0, 0.25, 0.3277], ["F", "4e", 0, 0.25, 0.9364], ["F", "16j", 0.1918, 0.0521, 0.1233]], "relaxed_in": "r²SCAN+U (U = 1 eV on V)", "starting_structure": "a calculated one from the Alexandria database"}, "ground_state": {"method": "r²SCAN+U", "program": "dft", "energy_above_hull_meV_per_atom": 0, "band_gap_eV": 1.62, "magnetic_order": "ferromagnetic", "kind_of_order_is_decided_in_this_method": false}, "notes_on_the_results": {"notes": ["Both edges belong to the majority spin.", "The remaining notes are on the crystal's structure and ground state.", "The lowest calculated mixture of competing phases rests on the fitted energy of V, with which that metal's compounds are usually off by 0.1 eV for each of its atoms, and seldom by over 0.3. Alloys and other metal-rich compounds of V are left out in r²SCAN+U, and one of them might lower the mixture.", "The magnetic order is undecided, since the lowest states are too close to rank with confidence."]}, "run_times": {"this_property": ["HSE06 single point with band energies (18 atoms, 3×3×3 k-mesh, bands at 5 k-points, spin-polarised): 62 s on 16 vCPUs (Intel Xeon)."]}}